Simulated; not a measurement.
{"formula": "Bi3FeMo2O12", "space_group": "C2/c", "property": "Bader charges", "method": {"name": "r²SCAN+U (U = 2.5 eV on Fe and 2.7 eV on Mo), with Bader's analysis of the density", "program": "our DFT code", "known_error": "In our tests on over 100 crystals, our DFT code's and VASP's mean charges of an element differed by 0.01 e in the median, and by about 0.3 e at most, in perchlorates, where our DFT code's match a calculation with all the electrons."}, "notes": ["Sites are numbered by element in the order of the structure's list, and are given only where an element's atoms differ by 0.05 e or more.", "A Bader charge is not an oxidation state: in a salt it's usually smaller, and in an alloy it also counts how the atoms share the space.", "Our own script averages the atoms' charges, and gives any maximum of the density on a bond between two like atoms of a non-metal or metalloid to those atoms.", "The values leave out spin–orbit coupling.", "The remaining notes are on the crystal's structure and ground state.", "In our tests on oxides, the gap in r²SCAN with a U missed measured ones by 0.5 eV on average, and was about as often too wide as too narrow.", "With spin–orbit coupling a gap in r²SCAN+U is usually too narrow, so it needn't be nearer the real one than the gap without.", "r²SCAN+U can choose the wrong magnetic order, or give one to a crystal that really has none."], "caution": "The crystal's structure or ground state is in some doubt; see the notes after the results.", "structure": {"cell": {"a": 16.95, "b": 11.656, "c": 5.283, "beta": 107.41}, "sites": [["Bi", "4e", 0, 0.1537, 0.25], ["Bi", "8f", 0.1515, 0.3873, 0.4071], ["Fe", "4e", 0, 0.6198, 0.25], ["Mo", "8f", 0.1684, 0.1275, 0.924], ["O", "8f", 0.0497, 0.2953, 0.5277], ["O", "8f", 0.0876, 0.4583, 0.0056], ["O", "8f", 0.092, 0.0464, 0.6963], ["O", "8f", 0.1153, 0.2089, 0.1178], ["O", "8f", 0.2171, 0.2123, 0.74], ["O", "8f", 0.2464, 0.0415, 0.1423]], "relaxed_in": "r²SCAN+U (U = 2.5 eV on Fe and 2.7 eV on Mo)", "starting_structure": "a calculated one from the Materials Project"}, "values": {"mean_charges_e": {"Bi": 2.07, "Fe": 1.88, "Mo": 2.78, "O": -1.14}, "charges_of_unlike_sites_e": {"O1": -1.25, "O2": -1.25, "O3": -1.05, "O4": -1.14, "O5": -1.05, "O6": -1.09}, "mean_basin_volumes_Å3": {"Bi": 17.3, "Fe": 9.0, "Mo": 9.9, "O": 14.0}}, "ground_state": {"method": "r²SCAN+U", "program": "our DFT code", "energy_above_hull_meV_per_atom": 0, "magnetic_order": "antiferromagnetic"}, "notes_on_the_results": {"notes": ["The remaining notes are on the crystal's structure and ground state.", "The ground state's band edges weren't searched for again with spin–orbit coupling, so its gap with that may be too wide."]}, "run_times": {"this_property": ["Our DFT code, r²SCAN+U single point with Bader charges (72 atoms, 48 k-points, spin-polarised): 3.4 min on 32 vCPUs (AMD EPYC)."]}}